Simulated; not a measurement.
{"formula": "Rb2Ni(H2P2O7)2·2H2O", "space_group": "P-1", "property": "lattice thermal conductivity", "of": {"temperature_K": 600}, "method": {"name": "the phonons' Boltzmann equation with three-phonon, four-phonon and isotope scattering but none by spins, and wave-like tunnelling between branches, on forces from r²SCAN+U", "program": "The DFT code, phono3py 4.13 and FourPhonon 1.3, with our own scripts for the force constants", "known_error": "In our tests near 300 K, some in PBEsol, crystals that were too anharmonic for this method or had imaginary modes came out at 0.3 to 4 times the measured value."}, "notes": ["The crystal is taken as perfectly ordered, and any mixing of its elements on one kind of site, as in a solid solution, would usually lower the conductivity, and greatly if their masses differ widely.", "The forces are those of the ferromagnetic state that was calculated, at 0 K. Heat that the spins carry is left out, and so is their scattering of phonons. That scattering would lower the lattice's part, above all where the spins are disordered. In our test at 300 K, MnF₂, MnO and MnTe, and NiO and Fe₂O₃ with a U, came out at 0.7 to 1.4 times their measured conductivities, but Cr₂O₃ at 3.4 times.", "Wavevectors q are in the reciprocal axes of the conventional cell.", "The remaining notes are on the crystal's structure and ground state.", "In our tests on oxides of divalent Mn or Ni, the gap in r²SCAN with a U was mostly too narrow, by up to 1.8 eV.", "r²SCAN+U can choose the wrong magnetic order, or give one to a crystal that really has none."], "caution": "Some of these results are doubtful; see the notes after them.", "values": {"conductivity_W_per_m_K": null}, "structure": {"cell": {"a": 6.935, "b": 7.334, "c": 7.705, "alpha": 81.6, "beta": 70.6, "gamma": 85.56}, "sites": [["Rb", "2i", 0.4041, 0.7805, 0.2071], ["Ni", "1a", 0, 0, 0], ["H", "2i", 0.1159, 0.3198, 0.7957], ["H", "2i", 0.1184, 0.1838, 0.6535], ["H", "2i", 0.2363, 0.466, 0.0452], ["H", "2i", 0.4202, 0.233, 0.4196], ["P", "2i", 0.1517, 0.2326, 0.2604], ["P", "2i", 0.2635, 0.6974, 0.7443], ["O", "2i", 0.0513, 0.2115, 0.7808], ["O", "2i", 0.0899, 0.7332, 0.6444], ["O", "2i", 0.1878, 0.1151, 0.1075], ["O", "2i", 0.2301, 0.155, 0.4166], ["O", "2i", 0.2447, 0.4267, 0.1758], ["O", "2i", 0.2379, 0.504, 0.8464], ["O", "2i", 0.2548, 0.8481, 0.8595], ["O", "2i", 0.4566, 0.7088, 0.5675]], "relaxed_in": "r²SCAN+U (U = 2.4 eV on Ni)", "starting_structure": "a calculated one from the Materials Project"}, "ground_state": {"method": "r²SCAN+U", "program": "dft", "energy_above_hull_meV_per_atom": 0, "magnetic_order": "ferromagnetic", "kind_of_order_is_decided_in_this_method": false}, "notes_on_the_results": {"notes": ["The conductivity isn't settled, since the calculation gives its phonons a mean width of 21.1% of their frequencies, counting none as over 100%, which is too wide for the method, whose limit is 8%. That width may be the method's error, since the crystal has stiff bonds, with phonons up to 3485 cm⁻¹, and where such bonds swing, as in a molecular ion, this method can overstate four-phonon scattering. Without four-phonon scattering, whose calculated rates are unsure once they are so high, the mean width would be 5.7%. The fitted force constants give no imaginary phonon.", "The solution itself came to 1.21 W/(m K), as a mean over directions. That and the figures below may be far off, and count as no values. In our tests, crystals that were too anharmonic mostly came out at 0.4 to 0.9 times their measured conductivities, but CuI at 4 times. The force constants were fitted to the forces in 142 randomly displaced supercells, with Born charges found by perturbation theory with PBEsol+U, on the crystal as relaxed in that, with a U of 6.2 eV on Ni.", "By direction, the solution came to 1.27 W/(m K) along a, 1.11 along b and 1.42 along c, and its principal values are 0.90, 1.19 and 1.54. The lowest lies 42° from the normal to a and c.", "The heat capacity is 2.67 MJ/(m³ K). In displacements as large as classical thermal motion's, the cubic forces are 22% of the harmonic ones. The strongest bonds set that figure, which says little of a loosely held atom. Over all the modes, most of which carry little heat, the phonons' widths are on average 21.1% of their frequencies, and would be 5.7% without four-phonon scattering. Four-phonon collisions make 41% of the scattering of those that carry the heat.", "Half of the heat is carried by phonons below 38 cm⁻¹, and nine tenths below 371, in a spectrum that reaches 3485 and whose widest gap runs from 1663 to 2553. Half is carried by free paths of over 2.7 nm, in modes that hold 0.70% of the heat capacity. Half is carried by phonons that are faster than 2.0 km/s, and half by those that live longer than 1.2 ps. These medians follow whichever modes still carry the heat, so more scattering can raise them.", "By frequency, in steps of 100 cm⁻¹ from zero, the shares of the heat are 76, 7, 4, 4, 3 and 2%, with 4% above 600. By branch, counted from the lowest at each wavevector, the first 6 carry 25, 33, 11, 1, 1 and 1%, and the other 87 together 28%.", "These are the 8 modes with the largest shares of the heat on this mesh of 175 wavevectors, each with its number of equivalent wavevectors, its frequency, speed and lifetime, and their joint share: branch 2 at q = (1/7, 0, 0), ×2, 14 cm⁻¹, 2.4 km/s, 8.6 ps, 4.2%; branch 3 at q = (1/7, 0, 0), ×2, 31 cm⁻¹, 3.9 km/s, 2.5 ps, 3.2%; branch 2 at q = (0, 1/5, 0), ×2, 18 cm⁻¹, 2.0 km/s, 6.4 ps, 3.1%; branch 2 at q = (1/7, 0, 1/5), ×2, 30 cm⁻¹, 2.9 km/s, 3.4 ps, 3.1%; branch 1 at q = (1/7, 0, 0), ×2, 9 cm⁻¹, 2.1 km/s, 5.1 ps, 2.0%; branch 1 at q = (0, 0, 1/5), ×2, 13 cm⁻¹, 1.5 km/s, 7.9 ps, 1.9%; branch 1 at q = (0, 1/5, 0), ×2, 16 cm⁻¹, 2.6 km/s, 2.3 ps, 1.9%; branch 2 at q = (1/7, −1/5, 0), ×2, 29 cm⁻¹, 3.2 km/s, 1.9 ps, 1.8%. The modes nearest Γ also stand for the longer waves that the mesh misses, so their shares, and those of the lowest frequencies, depend on the mesh. The four-phonon rates are sampled at random, so the lifetime and share of a mode that is scattered mostly that way can be far off.", "It would be 20% higher without four-phonon scattering, the same with one isotope of each element, and the same by relaxation times. Tunnelling between modes gives 82% of it, or 0.99 W/(m K), which is left out of the shares of the heat above. Our own correction for the longest sound waves, which phono3py's mesh samples poorly, gives 3% of the conductivity. In grains of 100 nm, whose walls scatter every phonon, it is 1.20 W/(m K), or 99% as much. That includes 0.99 W/(m K) of tunnelling, which was calculated again with the walls' scattering added to the modes' widths. Of the heat in those grains, tunnelling aside, half is carried below 39 cm⁻¹ and nine tenths below 382, and the lowest three branches carry 68%. With tunnelling, the conductivity within such a grain is 1.26 W/(m K) along a, 1.10 along b and 1.41 along c. Tunnelling isn't calculated again for the mean values without four-phonon scattering and with one isotope of each element, but is held at 0.99 W/(m K).", "By the fitted force constants, the lowest optical mode at Γ is 51 cm⁻¹, with 50% of its kinetic energy on Rb, 36% on O and 13% on P; and the lowest mode of the waves that double the cell, at q = (0, 0, 1/2), is 24 cm⁻¹, moving the atoms mostly along a, with 40% of its kinetic energy on O, 30% on Rb and 19% on P. Under 40 cm⁻¹ the fit can be off by tens of cm⁻¹, and can hide a weak instability. A mode can be low because its atoms are heavy, so these shares needn't show which atom is held most loosely.", "At 600 K its phonons are strongly damped. Heat then also shifts their frequencies, which is left out, and can change the value by a third or more. The widths and the four-phonon share may be too high, and the conductivity too low, since the crystal has stiff bonds, with phonons up to 3485 cm⁻¹, and where such bonds swing, as in a molecular ion, this method can overstate four-phonon scattering. Hydrogen's zero-point motion is large, and its effect on the force constants is left out. In our test, r²SCAN gave LiH 1.5 times its measured conductivity, and NaH 3 times a pressed pellet's.", "A separate calculation of its harmonic spectrum, by frozen waves, found no imaginary mode at its own wavevectors.", "The remaining notes are on the crystal's structure and ground state.", "The magnetic order is undecided, since the lowest states are too close to rank with confidence.", "The gap depends on the order: in r²SCAN+U and on the same k-points, another state, with opposed spins and no net moment, has a gap that is 0.05 eV wider."]}, "run_times": {"this_property": ["Drawing of randomly displaced supercells: 6 s on 4 vCPUs (AMD EPYC).", "r²SCAN+U single point, 146 runs (spin-polarised): from 9 s (124 atoms, 2 k-points) to 90 s (124 atoms, 4 k-points) on 16 vCPUs, summing to 70 min.", "PBEsol+U single point, 2 runs (31 atoms, spin-polarised): 9 s (36 k-points) and 23 s (120 k-points) on 16 vCPUs (AMD EPYC).", "PBEsol+U relaxation (31 atoms, 36 k-points, spin-polarised, 10 steps): 28 s on 16 vCPUs (Intel Xeon).", "PBEsol+U single point with band energies, 3 runs (31 atoms, 120 k-points, spin-polarised): from 19 s (bands at 15 k-points) to 44 s (bands at 126 k-points) on 16 vCPUs (AMD EPYC), summing to 97 s.", "PBEsol+U DFPT permittivity and Born charges with their ground state (31 atoms, 36 k-points, further k-points of its own for the field's response, spin-polarised): 51 s on 16 vCPUs (AMD EPYC).", "phono3py and FourPhonon, phonon Boltzmann transport with three-phonon scattering and randomly sampled four-phonon processes, after a fit of force constants to given forces (31 atoms, 175 three-phonon q-points): 31 min on 32 vCPUs (AMD EPYC).", "Together these used 36 vCPU-hours."]}}